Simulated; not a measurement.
{"molecule": "V(SH)2", "what": "The cross section and rate for the ionisation of bis(sulfanyl)vanadium by electrons, with its polarisability, in the gas", "formula": "H2S2V", "ligands": {"SH": "sulfanyl"}, "about": "Each species is calculated as one molecule in vacuum, in its lowest form found. Molecules are chosen to fill series, and some have never been made.", "series": ["The ions of M(SH)2, in the gas", "The ions of VX2, in the gas", "The ions of V(SH)ₙ, in the gas"], "method": {"structure": "The lowest form found of the neutral, a quartet, from starts that the learned potential OrbMol-v2 proposed. It was relaxed in ωB97X-D3(BJ), in PySCF.", "cross_section": "The binary-encounter-Bethe (BEB) model of Kim and Rudd (Phys. Rev. A 50, 3954), a formula with no fitted constant, on the binding and kinetic energies of Hartree–Fock orbitals from PySCF 2.15.1. Those are in def2-TZVP. The level with the largest share (42%) of the orbital that ωB97X-D3(BJ)'s ion lacks is moved to ωB97M-V's vertical ionisation energy, as is any that lies above that, and the others keep Hartree–Fock's energies, which are often too deep. The rates depend strongly on those levels, so they're rougher than the peak. It's the total over all the ions that a collision gives, but leaves out excitation followed by autoionisation. Orbitals of like energies are listed together. Atoms beyond Ne have that basis uncontracted, and SBKJC core potentials, after Huo and Kim (Chem. Phys. Lett. 319, 576). Ionisation from those cores is left out.", "on_G₀W₀'s_levels": "The same sum, on ωB97X-D3(BJ)'s orbitals in that basis, with their binding energies from PySCF's G₀W₀ (density-fitted, by analytic continuation), and with no level moved. Each estimates a band of the photoelectron spectrum, without spin–orbit coupling, though beyond about 20 eV a real band often breaks up into satellites. Levels that DFT puts deeper than 40 eV only keep DFT's energies, and are marked so. A level's make-up is Löwdin's, in the free atoms' orbitals. Each spin has levels of its own, which only roughly stand for the ion's multiplets.", "dipole_and_polarisability": "ωB97M-V without its VV10 term, in PySCF, with all electrons in x2c-TZVPPall and diffuse functions. The polarisability is the electronic part alone, from the dipole in small static fields."}, "checks_against_measurements": ["On 1 measured peak cross section of a transition metal's compound, BEB on Hartree–Fock's levels is off by 0.30 Å² (2.0%), but that is too few to judge. BEB on G₀W₀'s levels is off by 9.7%.", "The rates, and the cross sections away from the peak, aren't checked.", "On 23 measured first photoelectron bands of transition metals' compounds (mostly closed shells), G₀W₀ is off by a mean of 0.25 eV (2.6%) and at most 0.7 eV, which passes the limit of 5% that was set beforehand. Their deeper levels aren't checked.", "On 16 measured polarisabilities (of hydrides, halides, three metallocenes and OsO4), ωB97M-V is off by a mean of 0.31 Å³ (3.6%), which passes the limit of 6% that was set beforehand, as do its trends. It had no case like this one, so this counts as unchecked."], "doubts": ["Some of these results are doubtful; see the notes after them."], "vertical_ionisation_energy_eV": {"ωB97M-V": 8.71, "PBE0-D3(BJ)": 8.54, "r²SCAN-D4": 8.39, "B2GP-PLYP-D3(BJ)": 8.75, "CCSD(T)": 8.76}, "Hartree–Fock_orbitals_[binding_eV,kinetic_eV,electrons]": [[9.9, 17.0, 2], [10.1, 18.5, 2], [10.4, 20.9, 2], [10.7, 37.7, 1, "moved to the ionisation energy"], [11.6, 20.1, 1], [13.1, 84.8, 1], [13.9, 123.8, 1], [14.3, 18.9, 3], [14.3, 98.2, 1], [15.2, 57.7, 1], [25.2, 12.6, 4], [52.0, 73.6, 3], [59.2, 74.4, 3], [85.1, 40.6, 1], [91.1, 40.8, 1]], "BEB_cross_section_Å²": {"10 eV": 0.123, "12 eV": 1.28, "15 eV": 3.23, "20 eV": 6.2, "30 eV": 9.57, "50 eV": 11.7, "70 eV": 11.9, "100 eV": 11.2, "200 eV": 8.57, "500 eV": 4.94, "1000 eV": 2.97}, "its_peak": {"eV": 62, "Å²": 11.9}, "BEB_rate_coefficient_for_Maxwellian_electrons_m³_per_s": {"kT = 2 eV": {"value": 5.9e-16, "with_the_methods'_highest_and_lowest_ionisation_energies": [5.8e-16, 6.2e-16]}, "kT = 3 eV": {"value": 4.2e-15, "with_the_methods'_highest_and_lowest_ionisation_energies": [4.2e-15, 4.3e-15]}, "kT = 5 eV": {"value": 2.3e-14, "with_the_methods'_highest_and_lowest_ionisation_energies": [2.3e-14, 2.4e-14]}, "kT = 10 eV": {"value": 1e-13, "with_the_methods'_highest_and_lowest_ionisation_energies": [1e-13, 1e-13]}}, "on_G₀W₀'s_levels": {"G₀W₀_levels_[binding_eV,kinetic_eV,electrons,make-up]": [[9.2, 59.9, 1, "45% S 3p, 38% V 3d"], [9.5, 35.3, 1, "74% S 3p"], [9.7, 17.3, 1, "98% S 3p"], [9.8, 114.7, 1, "85% V 3d"], [10.0, 21.1, 2, "92% S 3p"], [10.0, 27.9, 2, "86% S 3p"], [10.0, 114.4, 1, "91% V 3d"], [11.2, 22.7, 1, "79% S 3p"], [11.7, 56.2, 1, "51% S 3p, 41% V 3d"], [13.7, 18.9, 3, "59% S 3p, 25% H 1s"], [14.0, 25.0, 1, "52% S 3p, 24% H 1s"], [21.7, 12.7, 4, "73% S 3s"], [47.0, 73.3, 3, "100% V 3p", "DFT's"], [50.4, 74.1, 3, "100% V 3p", "DFT's"], [74.7, 40.4, 1, "99% V 3s", "DFT's"], [77.8, 40.7, 1, "99% V 3s", "DFT's"]], "BEB_cross_section_Å²": {"10 eV": 0.122, "12 eV": 1.38, "15 eV": 3.48, "20 eV": 6.55, "30 eV": 10.3, "50 eV": 12.7, "70 eV": 12.9, "100 eV": 12.2, "200 eV": 9.4, "500 eV": 5.43, "1000 eV": 3.28}, "its_peak": {"eV": 64, "Å²": 12.9}, "BEB_rate_coefficient_for_Maxwellian_electrons_m³_per_s": {"kT = 2 eV": 6.3e-16, "kT = 3 eV": 4.5e-15, "kT = 5 eV": 2.5e-14, "kT = 10 eV": 1.1e-13}, "agreement": "Its first level, at 9.22 eV, is 6% above ωB97M-V's vertical ionisation energy. Its peak is 8% above that on Hartree–Fock's levels, and its rate at kT = 3 eV is 7% above theirs."}, "in_ωB97M-V": {"dipole_moment_D": 0.25, "mean_polarisability_Å³": 12.1}, "atoms_in_ωB97X-D3(BJ)_Å": "V 0.000 0.000 0.000; S -0.979 -2.093 0.009; H -0.054 -2.632 -0.806; S 1.073 2.042 0.131; H 0.158 2.575 0.959", "notes_on_the_results": {"doubts": ["In ωB97M-V, V(SH)2⁺ at the neutral's structure is a mixture of spins (⟨S²⟩ is 2.26, against 2.00 for a pure triplet), and no energy is corrected for that."]}, "run_times": ["ωB97X-D3(BJ) relaxations of a neutral species, with its vibrations, and its single points in four functionals and with spin–orbit coupling, and its ions at that structure, its Hartree–Fock orbitals and its dipole in small fields, in PySCF (5 atoms): 858 s on 4 vCPUs (AMD EPYC).", "ωB97X-D3(BJ) single points of a neutral and its cation, with the neutral's Hartree–Fock orbitals and G0W0 levels, in PySCF (5 atoms): 67 s on 4 vCPUs (AMD EPYC)."]}